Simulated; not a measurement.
{"formula": "La2O2Se", "space_group": "P-3m1", "property": "point defect", "of": {"defect": "Se vacancy"}, "method": {"name": "r²SCAN supercell at one k-point, searched from several starting structures in PBEsol, corrected for its size, and set against HSE06's band edges", "program": "VASP 6.6.1, with our DFT code for the band edges and the permittivity, and pydefect 0.10.1 for the correction", "known_error": "Seven anion vacancies' levels were 0.6 eV from measured ones on average; formation energies were 0.5 eV off for Schottky and Frenkel pairs, nearly all in halides, and a like calculation of neutral oxygen vacancies was 0.8 eV off."}, "notes": ["Charges from +2 to 0 were calculated, in a supercell of 50 atoms whose images lie 10.1 Å apart. There, at one mean-value k-point, away from Γ, VASP relaxed five defect structures with PBEsol, and then, with r²SCAN, the best at each charge that the defect held. A relaxation stops, often at its first step in the second functional, once it is predicted to gain under 4 meV more in the first or 8 meV in the second, and that gain is counted. One that runs out of steps may have up to 50 meV left. The size correction (after Kumagai and Oba) uses a static permittivity of 15.7 to 16.2 by axis.", "The remaining notes are on the crystal's structure and ground state.", "The gap in r²SCAN is typically 20 to 30% too narrow, by our tests."], "caution": "Some of these results are doubtful; see the notes after them.", "values": {"host_band_gap_eV": 3.38, "stable_charges": null, "transition_levels": [{"charges": "+2/+1", "above_valence_band_eV": 1.77, "below_conduction_band_eV": 1.61}, {"charges": "+1/0", "above_valence_band_eV": 2.83, "below_conduction_band_eV": 0.56}], "formation_energy_with_fermi_level_at_valence_band_top_eV": {"+2": -4.25, "+1": -2.48, "0": 0.35}, "formation_energy_with_fermi_level_in_mid_gap_eV": -0.87, "growth_for_these_energies": {"favours_the_defect": "most", "chemical_potentials_from_elements_at_0_K_eV": {"Se": -4.7}, "in_equilibrium_with": ["elemental La", "solid La₂O₃ from the Materials Project"]}, "opposite_growth": {"chemical_potentials_from_elements_at_0_K_eV": {"Se": -0.46}, "in_equilibrium_with": ["solid La₄O₄Se₃ from the Materials Project"], "adds_to_formation_energy_eV": 4.25}, "unpaired_electrons": {"+2": 0, "+1": 1, "0": 0}, "capture_of_a_carrier": {"charge_before": 1, "captures": "hole", "zero_phonon_line_eV": 1.77, "relaxation_energy_eV": 0.54, "mean_phonon_energy_meV": 33, "huang_rhys_factor": 16.3, "classical_barrier_to_nonradiative_capture_eV": 0.7, "emission_peak_if_radiative_eV": 1.23, "emission_width_at_300_K_eV": 0.42}}, "structure": {"cell": {"a": 4.093, "c": 7.172}, "sites": [["La", "2d", "1/3", "2/3", 0.2885], ["O", "2d", "1/3", "2/3", 0.6236], ["Se", "1a", 0, 0, 0]], "relaxed_in": "r²SCAN", "starting_structure": "a measured one from the Crystallography Open Database"}, "ground_state": {"method": "r²SCAN", "program": "our DFT code", "energy_above_hull_meV_per_atom": 0, "magnetic_order": "none"}, "notes_on_the_results": {"notes": ["Aligned by the mean electrostatic potential, HSE06's valence-band top lies 0.31 eV below r²SCAN's, and its conduction-band bottom 0.30 eV above r²SCAN's, whose gap is 2.77 eV with the supercell's settings. Unless it is said below, a deep level stays put while those edges move, so its depth changes by that edge's shift.", "At a charge of +2, its 6 nearest La (at first 3.14 Å away) move about 0.15 Å outwards, and its 6 nearest O (at first 3.59 Å away) move about 0.05 Å inwards. At a charge of +1, with one unpaired electron and 75% of the atoms' spin on six La, its 6 nearest La (at first 3.14 Å away) move about 0.05 Å outwards, and its 6 nearest O (at first 3.59 Å away) move about 0.05 Å inwards. At a charge of 0, its 6 nearest La (at first 3.14 Å away) move by under 0.05 Å on average, and its 6 nearest O (at first 3.59 Å away) move by under 0.05 Å on average.", "At a charge of +1 the defect can capture a hole from the valence-band top, which frees 1.77 eV. The atoms then move, by 2.8 amu^½ Å in mass-weighted distance, and give 0.54 eV to phonons, so the emission peaks at 1.23 eV. Of that relaxation, 0.25 eV is the correction for the cell's size, mostly for the ions' polarisation beyond it. The motion and its forces are only those within the cell. By the forces that set off that motion, the phonons' mean energy is 33 meV, and so the Huang–Rhys factor is 16. That makes the band 0.32 eV wide at half its height in the cold, and 0.42 eV at 300 K. The two states' parabolas cross 0.70 eV up, which is the classical barrier to capture without light. Any error in HSE06's gap passes into these energies. Stiff modes rule the phonons' mean energy, so the Huang–Rhys factor is a lower bound. In our tests in GaN, this method's emission peaks were 0.15 to 0.9 eV too low.", "Much of the conduction-band bottom lies on La, whose 4f levels r²SCAN misplaces, so the defect's levels are less sure than usual. No run was made at a negative charge, since the search stops where PBEsol shows no level of the defect's own for more electrons, so such a state isn't ruled out.", "A separate search, for the crystal's doping limits, found this defect lower, with a formation energy at the valence-band top of 3.50 eV at a charge of −1. So which charges are stable isn't settled, nor is any level or energy that this undercuts.", "These numbers aren't settled, and are only for information. The charges that came out stable are +2, +1 and 0.", "O₂ is taken as no richer than at 1000 K and 1 bar, and all else is at 0 K. With the Fermi level less than 2.48 eV above the valence-band top its energy is below zero, so it would form until it had pushed the Fermi level back.", "HSE06 often makes so wide a gap too narrow, by a few tenths of an eV or, in the widest, by over 2 eV, so levels may lie further from one edge or both than is given, and one just inside the true gap may be missed. The edges' error also passes into the formation energies of charged states, and of those with a shallow or localised carrier."]}, "run_times": {"this_property": ["Our DFT code, r²SCAN single point (5 atoms, 144 k-points): 4 s on 4 vCPUs (Intel Xeon 6975P-C).", "Our DFT code, HSE06 single point (5 atoms, 144 k-points): 18 s on 16 vCPUs (AMD EPYC).", "Our DFT code, r²SCAN single point with band energies (5 atoms, 196 k-points, bands at 4 k-points): 6 s on 4 vCPUs (Intel Xeon Platinum 8375C).", "Our DFT code, r²SCAN DFPT Γ-point phonons, permittivity and Born charges with their ground state (5 atoms, 196 k-points, further k-points of its own for the field's response): 12 s on 16 vCPUs (AMD EPYC).", "pydefect, finite-size charge corrections, 7 runs: 2 to 3 s each on 4 vCPUs, summing to 16 s.", "Its runs, timed or not, include those on the perfect crystal, and any on an element, but not those behind its hull of competing phases."]}}